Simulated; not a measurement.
{"formula": "TiCl2", "space_group": "P-3m1", "property": "relaxed structure and ground state", "method": {"name": "LDA", "program": "dft", "in_general": "The crystal is relaxed with density functional theory in a plane-wave PAW code, using LDA, the local density approximation, with spin. DFT starts from a learned potential's guess (PET-MAD or PET-OMat) where that lies near the starting structure, and from the starting structure too where the guess goes far. A few collinear magnetic orders are tried wherever a moment survives, and the relaxation keeps the starting symmetry unless such an order lowers it. All this is at 0 K, for perfectly ordered crystals, without zero-point energy, spin–orbit coupling, a Hubbard U or long-range dispersion forces.", "caveats": ["Its PAW files were made for PBE, and in tests two programs' LDA formation energies typically differed by 0.01 eV per atom, and by 0.02 in oxides."]}, "values": {"volume_Å3_per_atom": 18.06, "density_g_per_cm3": 3.64, "formation_energy_eV_per_atom": -1.746, "band_gap_eV": 0.0, "magnetic_order": "none"}, "structure": {"cell": {"a": 3.179, "c": 6.192}, "sites": [["Ti", "1a", 0, 0, 0], ["Cl", "2d", "1/3", "2/3", 0.2545]], "relaxed_in": "LDA", "starting_structure": "a calculated one from the Materials Project", "before_relaxation": {"space_group": "P-3m1", "cell": {"a": 3.527, "c": 6.824}, "sites": [["Ti", "1a", 0, 0, 0], ["Cl", "2d", "1/3", "2/3", 0.2195]]}}, "measured": ["Measured at an unlisted temperature: a = 3.561 Å and c = 5.875 Å (Wyckoff, Crystal Structures, volume 1, 1963; COD 9009121). The relaxed volume is 16.0% smaller. Only the cell is compared, since that entry's coordinates are uncertain."], "notes_on_the_results": {"notes": ["Relaxed TiCl₂: space group P-3m1, 3 atoms in the primitive cell, 18.06 Å³ per atom, 3.64 g/cm³", "Neighbours: Ti has 6 Cl at 2.42 Å and 6 Ti at 3.18 Å [TiCl₆ octahedron, angles 82 to 98°]. Cl has 3 Ti at 2.42 Å.", "The strongest bonds, judged by their lengths, form layers, and the shortest contact between those is Cl–Cl at 3.55 Å.", "DFT ends in this structure both from the starting structure and from a learned potential's guess.", "Formation energy: −1.746 eV per atom, from ω-Ti (space group P6/mmm; LDA puts this form 24 meV per atom lower than hcp Ti) and Cl₂ molecules.", "Magnetism: no moments. No lower state came from starting with parallel or opposed spins.", "Band gap (LDA): none, so it is a metal. The density of states at the Fermi level, averaged over about 0.1 eV, is 0.68 per eV per atom."]}, "run_times": {"this_calculation": ["LDA single point, 12 runs: from 4 s (3 atoms, 196 k-points, spin-polarised) to 8 s (6 atoms, 288 k-points, spin-polarised, light settings) on 4 vCPUs, summing to 60 s.", "LDA relaxation, 4 runs (3 atoms): from 7 s (375 k-points, 6 steps) to 17 s (4,356 k-points, 5 steps) on 4 vCPUs, summing to 43 s.", "LDA single point with band energies (3 atoms, 1,029 k-points, bands at 429 k-points): 4 s on 4 vCPUs (AMD EPYC).", "Together these used 7.1 vCPU-minutes."]}}